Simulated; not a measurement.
{"formula": "VOCl", "space_group": "Pmmn", "property": "relaxed structure and ground state", "method": {"name": "PBE+U (U = 2.4 eV on V)", "program": "dft", "in_general": "The crystal is relaxed with density functional theory in a plane-wave PAW code, using PBE+U, with spin. That is PBE, a GGA functional, with Dudarev's U of 2.4 eV on V, 2.8 eV on Cr, 3.9 eV on Mn, 3.5 eV on Fe, 3.32 eV on Co, 6.2 eV on Ni, 4.38 eV on Mo and 6.2 eV on W. DFT starts from a learned potential's guess (PET-MAD or PET-OMat) where that lies near the starting structure, and from the starting structure too where the guess goes far. A few collinear magnetic orders are tried wherever a moment survives, and the relaxation keeps the starting symmetry unless such an order, or an order of the orbitals, lowers it. All this is at 0 K, for perfectly ordered crystals, without zero-point energy, spin–orbit coupling or long-range dispersion forces. Each U acts on the metal's d orbitals, made orthogonal to its neighbours' orbitals. The values are those that Wang et al. use (2021, Sci. Rep. 11, 15496), but we refitted V's, Cr's and Fe's to measured enthalpies, since theirs act on other orbitals and are too strong on these. With a U the d electrons can settle in several states, so the DFT code searches for the lowest within the cell. Where its orbitals have less symmetry than the crystal, the atoms are free to follow.", "caveats": ["The reference energies of O₂, F₂, Cl₂ and each metal with a U, and most values of U, were fitted to measured formation enthalpies, which may have included this crystal's."]}, "caution": "Some of these results are doubtful; see the notes after them.", "values": {"volume_Å3_per_atom": 19.16, "density_g_per_cm3": 2.96, "formation_energy_eV_per_atom": -2.083, "band_gap_eV": 1.76, "least_direct_gap_eV": 1.81, "magnetic_order": "antiferromagnetic", "net_spin_moment_μB_per_formula_unit": 0.0, "largest_atomic_spin_moment_μB": 1.52}, "structure": {"origin_choice": 2, "cell": {"a": 3.344, "b": 3.804, "c": 9.04}, "sites": [["V", "2a", 0.25, 0.25, 0.1031], ["O", "2b", 0.25, 0.75, 0.0403], ["Cl", "2b", 0.25, 0.75, 0.707]], "relaxed_in": "PBE+U (U = 2.4 eV on V)", "starting_structure": "a measured one from the Crystallography Open Database", "before_relaxation": {"space_group": "Pmmn", "origin_choice": 2, "cell": {"a": 3.3, "b": 3.78, "c": 7.91}, "sites": [["V", "2a", 0.25, 0.25, 0.1148], ["O", "2b", 0.25, 0.75, 0.0458], ["Cl", "2b", 0.25, 0.75, 0.6721]]}}, "measured": ["Measured at an unlisted temperature: a = 3.300 Å, b = 3.780 Å and c = 7.910 Å (Haase and Brauer, Acta Crystallographica B 31, 2521, 1975; COD 2106692). The relaxed volume is 16.5% larger. In the measured cell, the relaxed fractional coordinates put every atom within 0.28 Å of its measured place."], "notes_on_the_results": {"notes": ["Relaxed VOCl: space group Pmmn, 6 atoms in the primitive cell, 19.16 Å³ per atom, 2.96 g/cm³", "Neighbours: V has 4 O (2 at 1.98 and 2 at 2.12 Å) and 2 Cl at 2.40 Å [VO₄Cl₂ octahedron, angles 80 to 104°]. O has 4 V (2 at 1.98 and 2 at 2.12 Å). Cl has 2 V at 2.40 Å (88° apart). The shortest V–V distance is 3.14 Å.", "The strongest bonds, judged by their lengths, form layers, and the shortest contact between those is Cl–Cl at 4.52 Å.", "DFT ends in this structure both from the starting structure and from a learned potential's guess.", "Formation energy: −2.083 eV per atom, from V's fitted energy, O₂'s fitted energy and Cl₂'s fitted energy.", "Magnetism: antiferromagnetic, with no net moment. Spins are opposed in half of the V–V pairs at 3.14 Å and in all at 3.34 Å. The spins form alternating (110) layers, 2.5 Å apart. The pairs that O bridges at over 140° are V–O–V at 3.80 Å (147°), all opposed. The moments within atomic spheres, whose radii are about 0.4 of each atom's shortest bond and so grow with it, are V ±1.52 μB.", "This is the lowest state found from 14 collinear starts. On the structure relaxed from parallel spins, rougher runs with fewer k-points give the states these energies in meV per V, by the share of V–V pairs that are opposed: this order (half at 3.15 Å, all at 3.36 Å, all at 3.80 Å and half at 7.60 Å), −10.2; half at 3.15 Å, none at 3.36 Å, all at 3.80 Å and half at 7.60 Å, −5.3; 1/4 at 3.15 Å, half at 3.36 Å, half at 3.80 Å and 3/4 at 7.60 Å, −4.9; parallel, 0. With each relaxed and with the full k-points, this state lies 12.2 meV per V below parallel spins. The list leaves out further states, from 0.0 up.", "This order strains the crystal by up to 0.3%, which is averaged out in the structure above.", "Occupations of the d shells' natural orbitals, out of 1 for each spin, with U = 2.4 eV on V: V, majority 0.99 × 2, 0.26 × 2, 0.14 and minority 0.22, 0.21, 0.10, 0.08, 0.06.", "These electrons may settle in several states, and this is the lowest that a search found in this cell.", "Band gap (PBE+U): 1.76 eV, indirect. The least direct gap is 1.81 eV. That is in the zone of the magnetic cell, which is twice as large as the crystal's primitive cell and folds its bands."]}, "run_times": {"this_calculation": ["PBE+U single point, 23 runs: from 4 s (6 atoms, 80 k-points, spin-polarised) to 24 s (12 atoms, 96 k-points, spin-polarised, light settings) on 4 vCPUs, summing to 4.1 min.", "PBE+U search for the lowest filling of the orbitals, 3 runs (spin-polarised, light settings): from 7 s (12 atoms, 12 k-points) to 22 s (6 atoms, 24 k-points) on 4 vCPUs, summing to 42 s.", "PBE+U relaxation, 3 runs (6 atoms, spin-polarised): from 5 s (60 k-points, 2 steps) to 33 s (80 k-points, 8 steps) on 4 vCPUs, summing to 46 s.", "PBE+U relaxation, 6 runs (spin-polarised): from 10 s (12 atoms, 48 k-points, 6 steps) to 24 s (12 atoms, 192 k-points, 2 steps) on 16 vCPUs, summing to 86 s.", "PBE+U single point with band energies, 3 runs (12 atoms, 192 k-points, spin-polarised): from 5 s (bands at 10 k-points) to 15 s (bands at 111 k-points) on 16 vCPUs (AMD EPYC), summing to 28 s.", "Together these used 53 vCPU-minutes."]}}